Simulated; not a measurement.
{"formula": "Ru2MnGe", "space_group": "Fm-3m", "property": "thermal expansion", "method": {"name": "the quasi-harmonic approximation to first order (Grüneisen's relation), by finite displacements in r²SCAN", "program": "The DFT code for the forces and stresses, with our own scripts for the phonons and their sums", "known_error": "In our test of r²SCAN on 24 metals, mostly elements, the mean coefficient near 300 K was typically 10% from the measured one, and nine in ten were within 27%."}, "notes": ["The phonons are frozen waves at 2 special wavevectors, in supercells of up to 16 atoms, with the crystal pulled and pushed by up to 0.8%.", "The modes and the stiffness are kept as at 0 K, so above 300 K a real crystal's coefficient usually rises further than these do.", "The full quasi-harmonic approximation, which lets the crystal soften as it swells and here, as a simplification, takes each frequency as a straight line in the strain, is no surer than the first order.", "In our test, a finer set of wavevectors typically moved the Grüneisen parameter of a group of modes by under 0.1, but by up to 0.4, and its mean frequency by up to 6%.", "The listed modes are at the volume of 0 K, and their Grüneisen parameters are for pressure from all sides. A single mode's is less sure than a group's, above all at a low frequency.", "Left out are defects, melting and other changes of phase, and any anharmonicity beyond the modes' shift with strain.", "The spins are held in their order of 0 K at every temperature, so the change of volume as that order is lost, as in Invar, is left out too, as is their heat capacity.", "In our test of r²SCAN on magnetic metals, the mean coefficient was 1% too high for Fe, 18% too high for Co, 19% too low for Ni (against values from memory), and 2.4 times the measured one for Cr, which is near its Néel point.", "A mean coefficient is over the directions, and at one temperature unless a range is named. The bulk moduli are Reuss's bound. Those at 0 and 300 K are the static lattice's at those temperatures' volumes, so they have only the softening that comes from swelling. The modes are grouped by frequency, and their Grüneisen parameters are weighted by heat capacity. Those, the thermal pressures and any compliances are at the volume of 0 K with zero-point motion, and the mean coefficient is the thermal pressure over three times the modulus there.", "Wavevectors q are in the reciprocal axes of the conventional cell.", "The remaining notes are on the crystal's structure and ground state.", "r²SCAN can give a metal moments that are too large, or that the real one lacks, and can choose the wrong order."], "caution": "The crystal's structure or ground state is in some doubt; see the notes after the results.", "values": {"mean_linear_expansion_at_300_K_1e-6_per_K": 8.4, "mean_linear_expansion_by_temperature_1e-6_per_K": {"100 K": 4.9, "200 K": 7.7, "300 K": 8.4, "400 K": 8.7, "500 K": 8.9, "700 K": 9.1, "1000 K": 9.2, "1300 K": 9.3}, "mean_linear_expansion_from_300_to_1000_K_1e-6_per_K": 9.0, "fully_quasi_harmonic_expansion_at_300_K_1e-6_per_K": 8.8, "electrons_part_of_expansion_1e-6_per_K": 0.1, "mean_gruneisen_parameter_at_300_K": 2.01, "mean_frequency_by_third_of_the_modes_cm-1": {"lowest": 132, "middle": 190, "highest": 257}, "gruneisen_parameter_by_third_of_the_modes": {"lowest": 1.8, "middle": 2.2, "highest": 2.0}, "part_of_mean_expansion_by_third_of_the_modes_1e-6_per_K": {"lowest": 2.6, "middle": 3.0, "highest": 2.7}, "thermal_pressure_at_300_K_MPa_per_K": 5.9, "zero_point_swelling_percent_of_volume": 0.38, "volume_at_300_K_Å3_per_atom": 13.42, "density_at_300_K_g_per_cm3": 10.2, "static_bulk_modulus_GPa": 235, "bulk_modulus_at_0_K_GPa": 232, "bulk_modulus_at_300_K_GPa": 227, "heat_capacity_at_constant_pressure_at_300_K_J_per_K_mol_atoms": 23.8, "specific_heat_at_300_K_J_per_g_K": 0.289, "electrons_part_of_heat_capacity_J_per_K_mol_atoms": 0.4, "calculated_wavevectors": [{"at": "q = (1/4, 1/4, 1/4)", "percent_of_zone": 25.0, "modes_as_cm-1_and_gruneisen_parameter": [[78, 1.5], [78, 1.5], [127, 2.6], [160, 1.9], [180, 2.15], [180, 2.15], [222, 2.39], [222, 2.39], [226, 2.51], [259, 1.91], [259, 1.91], [268, 1.72]]}, {"at": "q = (3/4, 1/4, 1/4)", "percent_of_zone": 75.0, "modes_as_cm-1_and_gruneisen_parameter": [[129, 1.6], [129, 1.5], [147, 2.1], [154, 2.1], [157, 1.9], [178, 2.15], [196, 2.27], [217, 2.54], [218, 2.17], [268, 2.16], [270, 1.99], [276, 1.78]]}]}, "structure": {"cell": {"a": 5.971}, "sites": [["Ru", "8c", 0.25, 0.25, 0.25], ["Mn", "4a", 0, 0, 0], ["Ge", "4b", 0.5, 0.5, 0.5]], "relaxed_in": "r²SCAN", "starting_structure": "a calculated one from the Materials Cloud three-dimensional crystals database, as copied in the data set Massive Atomic Diversity"}, "ground_state": {"method": "r²SCAN", "program": "dft", "energy_above_hull_meV_per_atom": 0, "magnetic_order": "antiferromagnetic"}, "notes_on_the_results": {"notes": ["The wavevectors were chosen by the learned potential PET-OMat, which gives 9.7 × 10⁻⁶/K for the mean coefficient at 300 K, on a structure that the potential relaxed and DFT didn't. In our tests such a set typically missed a denser one's mean coefficient by 1%, and one time in ten by 4%.", "No mode at these wavevectors has a negative Grüneisen parameter.", "In DFT the crystal has no imaginary mode at the wavevectors that were calculated for these numbers, near the volume that zero-point motion gives it. The electrons are smeared by 0.25 eV, which can hide an instability that comes from states near the Fermi level. The crystal is stable throughout the zone in the learned potential PET-OMat, on a structure that the potential relaxed and DFT didn't.", "A separate calculation of its harmonic spectrum, by frozen waves, found no imaginary mode at its own wavevectors.", "The remaining notes are on the crystal's structure and ground state.", "In its magnetic order, a distortion shifts atoms by up to 0.01 Å, which is averaged out in the structure that is given."]}, "run_times": {"this_property": ["The learned potential PET-OMat, relaxation, and quasi-harmonic phonons in supercells (4-atom unit cell): 46 s on 4 vCPUs (AMD EPYC).", "r²SCAN single point, 22 runs (spin-polarised): from 12 s (8 atoms, 1,372 k-points) to 61 s (16 atoms, 128 k-points) on 16 vCPUs, summing to 12 min.", "Together these used 3.3 vCPU-hours."]}}